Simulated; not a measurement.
{"material": "amorphous Al₀.₉Si₀.₁O₀.₃₄N₀.₈ on 4H-SiC", "family": "amorphous insulators on GaN and silicon carbide", "design": {"channel": "4H-SiC", "host": "Al", "guest": "Si", "share": 0.1, "nitrogen": 0.7}, "what": "one cell of amorphous Al₀.₉Si₀.₁O₀.₃₄N₀.₈", "formula": "Al55N49O21Si6", "method": "Quenched from the melt with the learned potential PET-MAD, which also gave the vibrations, and relaxed with its cell in r²SCAN (our DFT code). The gap with vibrations is from one snapshot, so its difference from the gap at rest is noisy. A gap is at Γ. It passes over one filled level for every 20 anions, and up to as many empty ones that are spread over fewer than ten atoms. Our DFT code is version 0.2.0, and VASP is version 6.6.1, in our patched build r10. PET-MAD gives forces in two ways, as the gradient of its energy and by a quicker direct prediction, which needn't agree with it. This cell was quenched with the gradient, and the glasses in the method's own check against measurements with the direct forces. The optical permittivity is from r²SCAN in VASP.", "check_against_measurements": {"summary": "Barriers for holes were compared with 18 photoemission values from three groups, mostly of simple oxides on GaN. A change of insulator within one group's values was 0.63 eV off, against 1.03 eV for predicting no change, but among the metal oxides alone it was hardly better than predicting no change. Barriers for electrons failed the same check (1.6 eV off, no better than no change), and oxynitrides, the interface's own dipole and the other properties are unchecked.", "properties": {"barrier for holes": {"bar": "missed, with an error in a change of 0.63 eV, where 0.5 was allowed and predicting no change gives 1.03", "least_change_taken_as_resolved": "0.65 eV"}}, "failed": {"barrier for electrons": "an error in a change of 1.63 eV, against a bar of 0.50 and 1.60 for predicting no change"}}, "known_limit": "Against 12 measured cases on GaN and SiC, ten of this method's conduction edges were within about 0.8 eV, as often high as low. MgO's was about 3 eV too low, and that of an oxide of Al and Ti 1.5 eV too high. So a change in the barrier for electrons between insulators was no better than predicting none.", "caveats": ["By our own rule, a cell is partly crystallised if its cations' strongest Bragg peak is over half a perfect crystal's. Glassy ones have 0.15 to 0.4 of it, and some lie between.", "The hybrid's gaps of these glasses can miss those of real films by about 2 eV either way. Silica's is 9.9 eV against a measured 8.9 (Afanas'ev and Stesmans, 2000), and MgO's barriers on GaN are 2.3 eV for holes and 0.1 for electrons, against a measured 1.2 and 2.8 (Supardan and colleagues, 2019)."], "quench_ps": 13.8, "partly_crystallised": false, "density_g_cm3": 2.994, "optical_permittivity_zz": 3.811, "gap_ev": {"r2scan": 3.115, "hse06": 3.901, "dielectric_dependent_pbe0": 4.736, "dielectric_dependent_pbe0_with_vibrations": 4.664}, "cations": {"Al": {"anions_around": 4.055, "median_bond_angstrom": 1.873}, "Si": {"anions_around": 4.0, "median_bond_angstrom": 1.713}}, "largest_force_left_ev_angstrom": 0.036, "structure_from_learned_potential": {"lattice_angstrom": [[11.406, 0.0, 0.0], [0.0, 11.406, 0.0], [0.0, 0.0, 11.406]], "sites_fractional": [["O", 0.0405, 0.8522, 0.8006], ["N", 0.5626, 0.7225, 0.6736], ["N", 0.0544, 0.9952, 0.0173], ["Al", 0.4265, 0.3624, 0.2381], ["Al", 0.0378, 0.9867, 0.7254], ["Al", 0.4338, 0.8992, 0.3587], ["N", 0.5299, 0.2126, 0.5592], ["N", 0.6999, 0.0811, 0.4778], ["Al", 0.9335, 0.776, 0.4838], ["N", 0.6424, 0.0533, 0.7295], ["Al", 0.2214, 0.6724, 0.1176], ["Al", 0.5455, 0.361, 0.4692], ["N", 0.1475, 0.9958, 0.6137], ["Al", 0.465, 0.0978, 0.1798], ["Al", 0.6574, 0.5189, 0.1315], ["O", 0.3029, 0.7717, 0.6127], ["Al", 0.8591, 0.0351, 0.5151], ["Al", 0.1478, 0.5104, 0.2777], ["O", 0.9089, 0.4325, 0.5365], ["Al", 0.2358, 0.3342, 0.4037], ["Al", 0.5642, 0.7369, 0.8372], ["Al", 0.6676, 0.2644, 0.1979], ["N", 0.4143, 0.1015, 0.8602], ["Al", 0.4087, 0.6262, 0.2801], ["N", 0.0286, 0.6179, 0.206], ["O", 0.8977, 0.0376, 0.6768], ["Al", 0.688, 0.9449, 0.8516], ["O", 0.8841, 0.7741, 0.6362], ["N", 0.2449, 0.3714, 0.2454], ["N", 0.7537, 0.9858, 0.9873], ["N", 0.454, 0.6262, 0.8856], ["N", 0.0964, 0.4014, 0.8642], ["N", 0.2918, 0.2652, 0.7103], ["O", 0.9865, 0.4324, 0.2977], ["N", 0.5468, 0.8656, 0.4702], ["Al", 0.3324, 0.5112, 0.5008], ["N", 0.4905, 0.7685, 0.2668], ["Al", 0.2086, 0.8731, 0.537], ["Al", 0.3785, 0.253, 0.8425], ["Al", 0.3309, 0.7378, 0.9034], ["Si", 0.4996, 0.0184, 0.7604], ["O", 0.0915, 0.786, 0.4763], ["Al", 0.6511, 0.9786, 0.1091], ["Al", 0.3632, 0.2364, 0.5693], ["N", 0.7806, 0.5694, 0.6945], ["O", 0.1401, 0.0796, 0.8136], ["N", 0.9631, 0.6313, 0.8771], ["N", 0.9169, 0.6223, 0.434], ["N", 0.9133, 0.0457, 0.1939], ["Al", 0.1055, 0.5683, 0.9088], ["N", 0.4789, 0.5133, 0.171], ["Al", 0.9029, 0.1575, 0.3013], ["Si", 0.6586, 0.1488, 0.6129], ["N", 0.7918, 0.5162, 0.2285], ["Al", 0.2744, 0.0642, 0.3603], ["Al", 0.5566, 0.1492, 0.4071], ["O", 0.3951, 0.2311, 0.1458], ["O", 0.6519, 0.3663, 0.0776], ["Al", 0.0911, 0.1333, 0.9476], ["N", 0.772, 0.2485, 0.6471], ["N", 0.6368, 0.4576, 0.5569], ["Al", 0.1008, 0.1393, 0.545], ["O", 0.6103, 0.7797, 0.0594], ["N", 0.1707, 0.4813, 0.454], ["Al", 0.0331, 0.5348, 0.5203], ["N", 0.812, 0.3883, 0.8481], ["N", 0.3625, 0.7329, 0.0653], ["O", 0.1856, 0.239, 0.0174], ["Al", 0.4597, 0.8374, 0.6081], ["Al", 0.8932, 0.0504, 0.0256], ["O", 0.9443, 0.3849, 0.0734], ["N", 0.8491, 0.8986, 0.4238], ["Al", 0.5277, 0.583, 0.5887], ["Al", 0.1228, 0.877, 0.9352], ["N", 0.4432, 0.0609, 0.3343], ["Si", 0.0014, 0.7502, 0.1445], ["N", 0.5631, 0.2953, 0.3187], ["Al", 0.2373, 0.2287, 0.1656], ["Al", 0.8887, 0.1865, 0.7531], ["Si", 0.4818, 0.8046, 0.122], ["Al", 0.7836, 0.5439, 0.5253], ["Al", 0.1427, 0.3128, 0.7375], ["Al", 0.2719, 0.013, 0.7504], ["N", 0.0538, 0.8526, 0.2416], ["O", 0.1082, 0.7542, 0.0369], ["N", 0.4745, 0.9568, 0.0987], ["N", 0.3741, 0.3928, 0.9207], ["Al", 0.9866, 0.7126, 0.743], ["N", 0.712, 0.5747, 0.9792], ["N", 0.2774, 0.8931, 0.8847], ["N", 0.9376, 0.1783, 0.9119], ["Al", 0.4096, 0.9659, 0.9504], ["Al", 0.8598, 0.8995, 0.2485], ["O", 0.6982, 0.6777, 0.4889], ["Al", 0.4372, 0.488, 0.8008], ["Al", 0.9079, 0.282, 0.5511], ["O", 0.2123, 0.6616, 0.8302], ["N", 0.2351, 0.1837, 0.4683], ["Si", 0.9161, 0.5729, 0.2925], ["Al", 0.8307, 0.5534, 0.849], ["N", 0.4565, 0.6052, 0.4383], ["Al", 0.3962, 0.544, 0.024], ["N", 0.3838, 0.3661, 0.4623], ["N", 0.2755, 0.8999, 0.3927], ["N", 0.4027, 0.9827, 0.6549], ["O", 0.0866, 0.6211, 0.6459], ["O", 0.5825, 0.4119, 0.8021], ["N", 0.1895, 0.0946, 0.2294], ["N", 0.9549, 0.1537, 0.4537], ["N", 0.5266, 0.8982, 0.8559], ["Al", 0.245, 0.6427, 0.6806], ["Al", 0.168, 0.7872, 0.3347], ["Al", 0.6851, 0.9312, 0.4126], ["N", 0.3718, 0.538, 0.6581], ["Al", 0.2191, 0.3884, 0.9727], ["N", 0.8597, 0.7835, 0.1242], ["N", 0.2469, 0.6505, 0.2763], ["Si", 0.882, 0.3919, 0.1992], ["O", 0.6971, 0.9274, 0.2537], ["O", 0.7256, 0.7831, 0.837], ["N", 0.2202, 0.5362, 0.0339], ["N", 0.8164, 0.2724, 0.2477], ["O", 0.6165, 0.1269, 0.1525], ["Al", 0.7136, 0.4075, 0.7007], ["Al", 0.9447, 0.3432, 0.9275], ["N", 0.0254, 0.2421, 0.6586], ["Al", 0.7538, 0.7327, 0.0119], ["Al", 0.0736, 1.0, 0.1789], ["Al", 0.5704, 0.7182, 0.4081], ["Al", 0.73, 0.7191, 0.6644], ["Al", 0.6772, 0.4168, 0.9324]]}, "structure_after_r2scan": {"lattice_angstrom": [[11.11, -0.025, -0.122], [-0.025, 11.617, -0.002], [-0.122, -0.002, 11.494]], "sites_fractional": [["O", 0.0355, 0.8505, 0.8017], ["N", 0.5647, 0.7238, 0.6739], ["N", 0.0551, 0.998, 0.0173], ["Al", 0.4275, 0.3631, 0.2317], ["Al", 0.0361, 0.9798, 0.7236], ["Al", 0.4349, 0.8997, 0.3579], ["N", 0.5312, 0.2112, 0.5575], ["N", 0.7008, 0.0796, 0.4794], ["Al", 0.9319, 0.7732, 0.4829], ["N", 0.6465, 0.0518, 0.7299], ["Al", 0.2169, 0.6689, 0.1164], ["Al", 0.5467, 0.3582, 0.4702], ["N", 0.1456, 0.9933, 0.6121], ["Al", 0.4612, 0.0961, 0.1805], ["Al", 0.6541, 0.5162, 0.1304], ["O", 0.3033, 0.7728, 0.6129], ["Al", 0.8635, 0.0344, 0.5124], ["Al", 0.1482, 0.5112, 0.2794], ["O", 0.9102, 0.4299, 0.5345], ["Al", 0.2367, 0.3342, 0.4037], ["Al", 0.5652, 0.7385, 0.8359], ["Al", 0.6666, 0.2646, 0.1975], ["N", 0.4135, 0.0999, 0.8581], ["Al", 0.4101, 0.6253, 0.2806], ["N", 0.0253, 0.6216, 0.2062], ["O", 0.8982, 0.0381, 0.6734], ["Al", 0.6912, 0.9421, 0.8557], ["O", 0.8832, 0.7736, 0.6341], ["N", 0.2476, 0.3714, 0.246], ["N", 0.7497, 0.9956, 0.9891], ["N", 0.4531, 0.6284, 0.8841], ["N", 0.0963, 0.4026, 0.862], ["N", 0.2975, 0.2716, 0.7128], ["O", 0.9905, 0.4362, 0.2947], ["N", 0.5494, 0.8642, 0.4714], ["Al", 0.3321, 0.5112, 0.5015], ["N", 0.4896, 0.7686, 0.2687], ["Al", 0.2094, 0.8741, 0.5354], ["Al", 0.386, 0.254, 0.8455], ["Al", 0.329, 0.7392, 0.9041], ["Si", 0.5011, 0.0178, 0.7603], ["O", 0.0924, 0.7834, 0.4737], ["Al", 0.6517, 0.9829, 0.1115], ["Al", 0.3648, 0.241, 0.5724], ["N", 0.7823, 0.5697, 0.6938], ["O", 0.1386, 0.0745, 0.8117], ["N", 0.9636, 0.6311, 0.8771], ["N", 0.9146, 0.6199, 0.4329], ["N", 0.9128, 0.0464, 0.1938], ["Al", 0.1064, 0.5651, 0.9044], ["N", 0.4793, 0.5145, 0.1715], ["Al", 0.9085, 0.1576, 0.2997], ["Si", 0.6607, 0.1463, 0.6139], ["N", 0.7893, 0.5111, 0.228], ["Al", 0.2747, 0.0656, 0.3631], ["Al", 0.5583, 0.1505, 0.4068], ["O", 0.3946, 0.2296, 0.1456], ["O", 0.6489, 0.3647, 0.0767], ["Al", 0.0932, 0.1314, 0.9436], ["N", 0.7736, 0.2484, 0.6482], ["N", 0.6375, 0.4562, 0.5573], ["Al", 0.1036, 0.1391, 0.5489], ["O", 0.6062, 0.778, 0.061], ["N", 0.1706, 0.4814, 0.4505], ["Al", 0.0337, 0.534, 0.5186], ["N", 0.81, 0.3928, 0.8488], ["N", 0.36, 0.7303, 0.0649], ["O", 0.1841, 0.2402, 0.0166], ["Al", 0.4618, 0.8383, 0.6082], ["Al", 0.8922, 0.057, 0.0265], ["O", 0.9464, 0.3843, 0.0726], ["N", 0.852, 0.8988, 0.4233], ["Al", 0.5294, 0.5828, 0.5897], ["Al", 0.1187, 0.8772, 0.9377], ["N", 0.445, 0.0589, 0.3341], ["Si", 0.9978, 0.7521, 0.1457], ["N", 0.5624, 0.2954, 0.3196], ["Al", 0.2342, 0.2305, 0.1659], ["Al", 0.8938, 0.1829, 0.75], ["Si", 0.4796, 0.8042, 0.1243], ["Al", 0.7833, 0.5387, 0.5259], ["Al", 0.1454, 0.3179, 0.737], ["Al", 0.2717, 0.0079, 0.7511], ["N", 0.0521, 0.8549, 0.2414], ["O", 0.1051, 0.758, 0.0401], ["N", 0.472, 0.9555, 0.1003], ["N", 0.3779, 0.3937, 0.9229], ["Al", 0.985, 0.7097, 0.7438], ["N", 0.7097, 0.5712, 0.9819], ["N", 0.2758, 0.8915, 0.8848], ["N", 0.9372, 0.1807, 0.9097], ["Al", 0.4114, 0.9654, 0.9492], ["Al", 0.862, 0.9006, 0.2488], ["O", 0.6983, 0.6739, 0.4918], ["Al", 0.4346, 0.4898, 0.801], ["Al", 0.9084, 0.2813, 0.5508], ["O", 0.2105, 0.6622, 0.8276], ["N", 0.2372, 0.1846, 0.4694], ["Si", 0.9145, 0.5719, 0.2918], ["Al", 0.8273, 0.5549, 0.8506], ["N", 0.4554, 0.6067, 0.4394], ["Al", 0.3969, 0.5493, 0.0234], ["N", 0.3836, 0.3684, 0.4705], ["N", 0.2743, 0.9024, 0.3922], ["N", 0.4023, 0.9799, 0.6545], ["O", 0.0846, 0.6205, 0.6437], ["O", 0.5791, 0.4116, 0.7993], ["N", 0.1885, 0.0986, 0.2311], ["N", 0.9562, 0.1546, 0.4538], ["N", 0.5272, 0.8985, 0.8541], ["Al", 0.2458, 0.6456, 0.6795], ["Al", 0.1683, 0.7863, 0.334], ["Al", 0.6853, 0.9337, 0.4109], ["N", 0.3709, 0.5414, 0.6576], ["Al", 0.2204, 0.3882, 0.9735], ["N", 0.8534, 0.7854, 0.1257], ["N", 0.2463, 0.651, 0.2745], ["Si", 0.8834, 0.3918, 0.1969], ["O", 0.6956, 0.9305, 0.2546], ["O", 0.7277, 0.7821, 0.855], ["N", 0.2194, 0.5359, 0.0312], ["N", 0.8215, 0.2719, 0.245], ["O", 0.6157, 0.1277, 0.1555], ["Al", 0.7151, 0.4063, 0.7022], ["Al", 0.9446, 0.3428, 0.927], ["N", 0.029, 0.2412, 0.6583], ["Al", 0.7484, 0.7283, 0.0137], ["Al", 0.0746, 0.9997, 0.1782], ["Al", 0.5693, 0.7196, 0.4106], ["Al", 0.7309, 0.7138, 0.6525], ["Al", 0.6743, 0.4172, 0.9327]]}, "run_times": ["r²SCAN and HSE06 on the channel's crystal in our DFT code (8 atoms): 8 s on 16 vCPUs (Intel Xeon).", "melt and quench of the insulator on the channel with PET-MAD, 10 runs (308 atoms): 922 to 2,103 s each on 16 vCPUs (AMD EPYC, Intel Xeon).", "r²SCAN relaxation of the stack in our DFT code, 10 runs (404 atoms): 132 to 825 s each on 16 vCPUs (AMD EPYC, Intel Xeon).", "melt, quench and vibrations of the glass with PET-MAD, on its energy's gradient, 6 runs (131 atoms): 4,932 to 5,283 s each on 4 vCPUs (AMD EPYC).", "r²SCAN relaxation of the glass in our DFT code, 6 runs (131 atoms): 84 to 414 s each on 16 vCPUs (AMD EPYC, Intel Xeon).", "levels of the glass in our DFT code, once with HSE06 and twice with dielectric-dependent PBE0, 6 runs (131 atoms): 136 to 345 s each on 16 vCPUs (AMD EPYC, Intel Xeon)."]}